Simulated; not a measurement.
{"formula": "AgInSnSe4", "space_group": "I-4", "property": "large polarons", "method": {"name": "r²SCAN+rVV10, by Fröhlich's model and Feynman's solution of it, from the band masses, the Born charges and the vibrations at Γ, with the response to a field in r²SCAN", "program": "dft", "known_error": "In our tests on six simple semiconductors and halides, the electrons' coupling lay within 20% of the value that follows from measurements in five (listed by Devreese, arXiv:cond-mat/0004497) and was half of it in CuCl (whose measured phonon we took from memory), and holes, edges of d or f bands and compounds of Pb, Bi or Po weren't tested."}, "notes": ["Spin–orbit coupling is left out. Where an edge is made of the levels of In or Sn or Se, other than s levels, it can change that carrier's mass severalfold, and the other values change with the mass.", "Masses are in electron masses, at the polar phonons' energy from each band edge, and α is the Fröhlich coupling. The model leaves out short-range forces, which can trap a carrier whatever its α.", "The remaining notes are on the crystal's structure and ground state.", "r²SCAN+rVV10 puts Cu's and Ag's filled d levels too high, so such a compound's gap is typically 0.6 to 1.1 eV too narrow, and can close."], "caution": "Some of these results are doubtful; see the notes after them.", "structure": {"cell": {"a": 5.866, "c": 11.311}, "sites": [["Ag", "2a", 0, 0, 0], ["In", "2c", 0, 0.5, 0.25], ["Sn", "2b", 0, 0, 0.5], ["Se", "8g", 0.218, 0.2672, 0.6374]], "relaxed_in": "r²SCAN+rVV10", "starting_structure": "a calculated one from the Materials Project"}, "values": {"electron_frohlich_coupling": 0.337, "electron_polaron_binding_meV": 7.2, "electron_polaron_mass_m_e": 0.14, "hole_frohlich_coupling": 0.725, "hole_polaron_binding_meV": 16, "hole_polaron_mass_m_e": 0.74, "mean_longitudinal_polar_phonon_meV": 21}, "ground_state": {"method": "r²SCAN+rVV10", "program": "dft", "energy_above_hull_meV_per_atom": 6, "magnetic_order": "none"}, "notes_on_the_results": {"notes": ["ε∞ is 7.87 and ε₀ is 10.9, and 1/ε∞ − 1/ε₀, as a mean over directions, is 0.0354. The longitudinal polar modes that screen most lie between 12 and 31 meV.", "Electrons, at Γ: the conductivity mass is 0.14, and α uses ⟨√m⟩² = 0.13. Summed over the polar modes, α is 0.34, and with a mean phonon of 21 meV the length √(ħ/2mω) is 36.6 Å. The polaron is bound by 7.2 meV, and its mass is 0.14.", "Holes, at Γ: the conductivity mass is 0.62, and α uses ⟨√m⟩² = 0.63, over 2 bands. Summed over the polar modes, α is 0.73, and with a mean phonon of 21 meV the length √(ħ/2mω) is 16.8 Å. The polaron is bound by 15.7 meV, and its mass is 0.74. With the band's anisotropy, the coupling adds to the polaron's mass, to first order, as α = 0.96 would in a round band. By direction and band, the masses run from about 0.11 to 5.5 or more, so one mass stands for them only roughly. The band is no ellipsoid, and by a rough estimate its warping could change the polaron's mass by a tenth to a fifth.", "Each band within 0.12 eV of an edge is calculated out to 0.4 Å⁻¹ from it, and interpolated smoothly between the calculated directions. The conductivity mass is from the carriers' mean squared speed in those bands, by Boltzmann's weights. Their kT is set to two fifths of the phonons' energy, so that a parabolic band's current would be carried at that energy.", "For the coupling and the range of masses, a band is taken as a parabola in each direction, which understates α and the polaron's mass where it flattens further out. Where it doesn't reach the phonons' energy, the parabola is fitted where it comes nearest to that, and is rough. In the coupling, a split-off band counts by its Boltzmann factor at 300 K, or is left out if it's over 0.04 eV away and flat in some direction. A polaron's mass is the conductivity mass times the factor that Feynman's whole solution gives for the ellipsoid that best fits its band.", "With so narrow a calculated gap, ε∞ and a light band's mass can be far off, and the polarons' values with them."]}, "run_times": {"this_property": ["r²SCAN+rVV10 finite-difference Γ-point phonons with their ground state (7 atoms, 128 k-points): 70 s on 16 vCPUs (Intel Xeon).", "r²SCAN DFPT permittivity and Born charges with their ground state (7 atoms, 128 k-points, 432-point k-mesh for the density and further k-points of its own for the field's response): 3.4 min on 4 vCPUs (AMD EPYC 9R45).", "r²SCAN+rVV10 single point with band energies (7 atoms, 4×4×4 k-mesh, bands at 49 k-points): 15 s on 4 vCPUs (Intel Xeon).", "r²SCAN+rVV10 single point with band energies (7 atoms, 4×4×4 k-mesh, bands at 169 k-points): 51 s on 4 vCPUs (Intel Xeon).", "Together these used 37 vCPU-minutes."]}}